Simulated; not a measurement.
{"formula": "In3AlTe4", "space_group": "Pmn2_1", "property": "Bader charges", "method": {"name": "r²SCAN+rVV10, with Bader's analysis of the density", "program": "our DFT code", "known_error": "In our tests on over 100 crystals, our DFT code's and VASP's mean charges of an element differed by 0.01 e in the median, and by about 0.3 e at most, in perchlorates, where our DFT code's match a calculation with all the electrons."}, "notes": ["Sites are numbered by element in the order of the structure's list, and are given only where an element's atoms differ by 0.05 e or more.", "A Bader charge is not an oxidation state: in a salt it's usually smaller, and in an alloy it also counts how the atoms share the space.", "Our own script averages the atoms' charges, and gives any maximum of the density on a bond between two like atoms of a non-metal or metalloid to those atoms.", "Electrons between the atoms, as in an electride, count as an atom's unless the density has a maximum there.", "The values leave out spin–orbit coupling."], "values": {"mean_charges_e": {"In": 0.61, "Al": 1.93, "Te": -0.94}, "charges_of_unlike_sites_e": {"In1": 0.53, "In2": 0.65, "Te1": -0.89, "Te2": -0.88, "Te3": -0.99}, "mean_basin_volumes_Å3": {"In": 27.1, "Al": 9.3, "Te": 42.8}}, "structure": {"cell": {"a": 11.53, "b": 6.753, "c": 6.721}, "sites": [["In", "2a", 0, 0.2475, 0], ["In", "4b", 0.2498, 0.2788, 0.4694], ["Al", "2a", 0, 0.8214, 0.4313], ["Te", "2a", 0, 0.2017, 0.5179], ["Te", "2a", 0, 0.7712, 0.0416], ["Te", "4b", 0.2153, 0.7179, 0.5252]], "relaxed_in": "r²SCAN+rVV10", "starting_structure": "a calculated one from the Alexandria database"}, "ground_state": {"method": "r²SCAN+rVV10", "program": "our DFT code", "energy_above_hull_meV_per_atom": 111, "magnetic_order": "none"}, "run_times": {"this_property": ["Our DFT code, r²SCAN+rVV10 single point with Bader charges (16 atoms, 180 k-points): 40 s on 16 vCPUs (AMD EPYC)."]}}